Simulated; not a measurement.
{"formula": "Y2Co", "space_group": "C2/m", "property": "electric field gradients and quadrupole couplings", "method": {"name": "r²SCAN", "program": "dft", "known_error": "In our tests on 74 crystals, none a known magnet or with a U, 83 quadrupole couplings lay typically 10% from the measured ones, but small ones can be far off, and in four salts with nearly degenerate d orbitals Fe's Mössbauer splittings were mostly 1.6 to 3 times too large."}, "notes": ["The gradients are for atoms at rest. Vzz is the tensor's principal value of largest size. A coupling is the size of eQVzz/h, for the isotope's tabulated quadrupole moment Q (Stone, IAEA, INDC(NDS)-0833, 2021). A site's number counts its element's sites in the structure's order.", "The gradients are those of the magnetic state, whose order, uneven filling of the orbitals or slight distortion can give a site a gradient or an asymmetry that the structure's symmetry forbids. Where it makes a site's atoms differ, the largest is given. An NQR line leaves out the hyperfine field of that order, which would split it.", "The remaining notes are on the crystal's structure and ground state.", "r²SCAN puts the magnetic metals Cr, Fe and Co too low in energy beside many of their compounds, so one that has been made can seem unstable, most of all where that element is among its competing phases.", "r²SCAN can give a metal moments that are too large, or that the real one lacks, and can choose the wrong order."], "caution": "Some of these results are doubtful; see the notes after them.", "values": {"sites": {"Y1": {"Vzz_1e21_V_per_m2": 1.57, "asymmetry": 0.0}, "Y2": {"Vzz_1e21_V_per_m2": 2.24, "asymmetry": 0.71}, "Co": {"Vzz_1e21_V_per_m2": -3.15, "asymmetry": 0.54, "Vzz_axis": "towards a neighbouring Co", "isotope": "59Co", "quadrupole_coupling_size_MHz": 32.0, "highest_NQR_line_MHz": 6.64}}}, "structure": {"cell": {"a": 12.48, "b": 3.602, "c": 8.14, "beta": 124.93}, "sites": [["Y", "4i", 0.0846, 0, 0.3954], ["Y", "4i", 0.3326, 0, 0.9234], ["Co", "4i", 0.3782, 0, 0.3067]], "relaxed_in": "r²SCAN", "starting_structure": "a calculated one from the Alexandria database"}, "ground_state": {"method": "r²SCAN", "program": "dft", "energy_above_hull_meV_per_atom": 26, "magnetic_order": "antiferromagnetic"}, "notes_on_the_results": {"notes": ["By Löwdin's projections, Co's d orbitals hold 7.88 electrons, and dxy + dx²−y² − (dxz + dyz)/2 − dz² is +0.01, with z along the axis of Vzz. These counts move charge from anions to cations, so they compare only between sites with like neighbours, and to about 0.03 electron. A positive imbalance makes Vzz more positive, but uneven p orbitals, which aren't counted, often outweigh it.", "At Y1 and Y2, a coarser mesh of k-points may change the gradient by up to a quarter, or by 0.04 × 10²¹ V/m² where it is small.", "The remaining notes are on the crystal's structure and ground state.", "Learned potentials relaxed some other structures of this formula and put them higher, and DFT didn't calculate them, so one may still be lower."]}, "run_times": {"this_property": ["r²SCAN single point with electric field gradients, 2 runs (12 atoms, spin-polarised): 85 s (324 k-points) and 3.1 min (720 k-points) on 16 vCPUs (AMD EPYC).", "r²SCAN single point (12 atoms, 324 k-points, spin-polarised): 89 s on 16 vCPUs (AMD EPYC).", "Together these used 97 vCPU-minutes."]}}